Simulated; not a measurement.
{"property": "XPS core-level shifts at a defect", "host": "α-Al₂O₃", "formula": "Al2O3", "space_group": "R-3c", "defect": "Cl on a site of O next to Mg on a site of Al", "symbol": "Cl_O–Mg_Al(0)", "charge": 0, "series": ["Core-level shifts of Mg in α-Al₂O₃", "Core-level shifts of Cl in α-Al₂O₃", "Core-level shifts of the host's atoms around a guest on a site of O next to Mg on a site of Al in α-Al₂O₃"], "method": "Every value is calculated by DFT, and not measured, in the plane-wave PAW program VASP 6.6.1. The cell has 190 sites, on a lattice from r²SCAN in our DFT code, with one mean-value k-point, a cutoff of 410 eV and the PAW files Al_GW, Cl_GW, Mg_GW and O. The start is the lowest state of this charge in an earlier search of many sites, shapes and spins, in r²SCAN and HSE06. Its relaxation is in the meta-GGA r²SCAN, as a closed shell. That state's bonds, charges and core levels are used to choose at most three atoms, within 5.5 Å of the defect. On that structure, r²SCAN, the screened hybrid HSE06 and the GGA PBEsol give each one's binding energy as the difference of two total energies (ΔSCF), without and with a whole core hole. Its electron leaves the cell, the valence electrons relax, and the atoms and the other core electrons are held. The hole has no spin, and there is no spin–orbit coupling. Such an energy holds a constant of the PAW file, so only its shift is given, from a reference in the same supercell. Our own code aligns each cell with the perfect one by its far atoms' core levels, and takes out the potential of a charged defect's images, as Kumagai and Oba's point charges (Phys. Rev. B 89, 195205) in the crystal's calculated static permittivity. Bader charges are from critic2, with the smooth valence density summed in the whole density's basins, so they can differ from all-electron ones. The warm-ups start from neutral atoms' density, which in a charged cell draws a harmless warning from VASP's mixer (BRMIX).", "definitions": "A positive shift is to a higher binding energy. It's that between two peaks of one sample, with one Fermi level, in the limit of few defects. A defect that moves the Fermi level also moves all the peaks together, which isn't counted. A charged defect's own potential is counted, with no screening by free carriers or by a nearby defect of the other sign. The initial-state part is from the Kohn–Sham core level in the ground state, and the screening part is the rest, which is negative where the electrons screen the hole better than at the reference. The final state is the one that an SCF with a closed shell reached, and there are no satellites, widths or intensities. Few atoms lie beside a dilute defect, so a shift doesn't show that its peak could be seen. A small v is a vacancy.", "lab_check": "This method missed its lab check, whose mark was a mean miss of 25%. On 36 shifts of a host's atom with one or two known bonds changed, r²SCAN's mean miss was 0.63 eV, or 56% of the measured shifts' mean size (59% in HSE06 and 52% in PBEsol). Of the 34 that were measured at 0.3 eV or more, it gave 33 the right sign and 1 almost no shift, but it gave the smaller shift of Si–H in silicon the wrong sign. All are lines of O, C, Si, Ge or As, so no metal's line was checked, and none was measured at a lone defect in a bulk crystal. They are of the same bond at a surface, at an interface or in a film, where its strain, screening and charge differ. Our shift was too large in 13 of the 14 where our defect was charged (mostly O–H), and too small in 15 of the 22 where it was neutral. On 6 shifts between two forms of a guest, mostly in heavily doped or implanted samples, r²SCAN's mean miss was 2.55 eV (89%), with every sign right. Most of that miss is from two shifts in SiO₂ between forms of opposite charge, which it made about 2.5 times too large.", "known_error": "In our tests in r²SCAN, a cell about twice as large moved 35 shifts at 16 charged defects by a mean 0.02 eV (1.5% of their mean size) and at most 0.08, and 12 shifts at 6 neutral ones by a mean 0.04 eV (6%) and at most 0.15, at a deep defect in silicon. A cutoff of 600 eV with harder PAW files for the light elements moved 20 shifts by a mean 0.01 eV (0.7%). Like atoms' core levels in the perfect cells differ by up to 0.04 eV, and mostly by under 0.01, so a shift of under 0.1 eV means little. Searching 61 defects again, with three times the random moves, found a lower state at 7 of their 183 stable charges (4%).", "notes": ["In our test on one pair of gas molecules, the frozen core of this PAW file for Mg made the Mg 2p shift 13% larger than all-electron ΔSCF's in PySCF.", "In our tests on a few gas molecules, the frozen core of this PAW file for Al put two Al 2p shifts a mean 0.15 eV (12%) off all-electron ΔSCF's in PySCF."], "lines": [{"line": "Mg 2p", "atom": "Mg1", "which": "the defect's own Mg", "neighbours_in_r²SCAN": "5 O at 1.87 to 2.21 Å and 1 Cl at 2.29 Å", "Bader_charge_in_r²SCAN_e": 1.65, "against": "the line of Mg_Al(-1) in the same crystal", "shift_eV": {"r²SCAN": 0.76, "HSE06": 0.76, "PBEsol": 0.72}, "agreement_between_methods": "The three methods agree on the sign. They span 0.04 eV, or 5% of their mean size.", "parts_in_r²SCAN_eV": {"initial_state": 0.81, "screening": -0.05}, "alignment_and_images_included_in_r²SCAN_eV": 0.42, "reference_sites_in_r²SCAN": [{"neighbours": "6 O at 1.95 to 2.09 Å", "Bader_charge_e": 1.66}]}, {"line": "Cl 2p", "atom": "Cl2", "which": "the defect's own Cl", "neighbours_in_r²SCAN": "3 Al at 2.12 to 2.24 Å, 1 Mg at 2.29 Å and 5 O at 2.70 to 2.71 Å", "Bader_charge_in_r²SCAN_e": -0.89, "against": "the line of Cl_O(+1) in the same crystal", "shift_eV": {"r²SCAN": -0.67, "HSE06": -0.67, "PBEsol": -0.65}, "agreement_between_methods": "The three methods agree on the sign. They span 0.02 eV, or 3% of their mean size.", "parts_in_r²SCAN_eV": {"initial_state": -0.74, "screening": 0.07}, "alignment_and_images_included_in_r²SCAN_eV": -0.36, "reference_sites_in_r²SCAN": [{"neighbours": "4 Al at 2.13 to 2.26 Å and 8 O at 2.66 to 2.76 Å", "Bader_charge_e": -0.91}]}, {"line": "Al 2p", "atom": "Al6", "which": "the Al whose bonds the defect changes most, or one of several such, which is on or near a site of its own, 2.1 Å from the nearest part of the defect", "neighbours_in_r²SCAN": "5 O at 1.78 to 2.01 Å and 1 Cl at 2.12 Å", "Bader_charge_in_r²SCAN_e": 2.49, "against": "the line of Al in the perfect crystal", "shift_eV": {"r²SCAN": 0.07, "HSE06": 0.07, "PBEsol": 0.06}, "agreement_between_methods": "The three methods agree that it's within 0.1 eV of zero. They span 0.01 eV.", "parts_in_r²SCAN_eV": {"initial_state": 0.19, "screening": -0.12}, "alignment_and_images_included_in_r²SCAN_eV": 0.06, "reference_sites_in_r²SCAN": [{"neighbours": "6 O at 1.86 to 1.97 Å", "Bader_charge_e": 2.51}]}], "structure_in_r²SCAN": {"shape": "One Mg lies on a 6-fold site of Al, with 5 O at 1.87 to 2.21 Å and 1 Cl at 2.29 Å. One Cl lies on a 4-fold site of O, with 3 Al at 2.12 to 2.24 Å, 1 Mg at 2.29 Å and 5 O at 2.70 to 2.71 Å. Those two atoms are 2.29 Å apart.", "largest_force_eV_per_Å": 0.02, "triplet_above_the_closed_shell_at_this_structure_and_k_point_eV": 7.54, "nearest_and_most_shifted_atoms": {"columns": "atom, x, y and z (Å from the defect's middle), Bader charge (e), and initial-state shift (eV; Al 2p, Cl 2p, Mg 2p and O 1s) from its own site in the perfect crystal, or for one of the defect's own atoms from its reference", "rows": ["Mg1 0.405 0.749 0.766 +1.65 +0.81", "Cl2 -0.405 -0.748 -0.766 -0.89 -0.74", "O3 1.204 2.294 1.438 -1.65 -0.59", "O4 1.376 -0.815 1.417 -1.65 -0.51", "O5 -1.425 0.496 1.465 -1.65 -0.47", "Al6 0.520 -2.363 -1.781 +2.49 +0.19", "O7 -0.319 1.951 -0.834 -1.65 -0.43", "Al8 -2.279 -0.743 0.256 +2.49 +0.06", "O9 1.904 0.648 -0.859 -1.65 -0.42", "Al10 0.496 0.754 -2.168 +2.50 +0.16", "O11 1.140 -0.869 -2.979 -1.66 +0.06", "O12 -1.326 -2.014 1.439 -1.67 +0.06", "O13 -1.032 -2.170 -2.987 -1.67 +0.15", "Al14 0.416 3.390 0.060 +2.51 -0.13", "O15 -1.221 0.755 -2.952 -1.67 +0.09", "O16 -2.765 -2.233 -0.736 -1.67 +0.11", "Al17 0.420 3.412 2.715 +2.51 -0.20", "O18 1.211 -3.441 -3.013 -1.67 +0.34", "O19 1.127 4.714 1.381 -1.67 -0.23"]}, "references": {"Cl_O(+1)": "One Cl lies on a 4-fold site of O, with 4 Al at 2.13 to 2.26 Å and 8 O at 2.66 to 2.76 Å.", "Mg_Al(-1)": "One Mg lies on a 6-fold site of Al, with 6 O at 1.95 to 2.09 Å."}, "primitive_cell_Å": ["-4.7596 0.0000 0.0000", "2.3798 -4.1219 0.0000", "-2.3798 1.3740 4.3321"], "supercell_matrix": [[-2, -3, -1], [0, 2, -1], [3, 0, -1]], "nearest_image_Å": 12.7}, "run_times": ["r²SCAN relaxation in VASP, with core levels and a triplet's single point, 3 runs (190 atoms): 667 to 739 s each on 16 vCPUs (AMD EPYC).", "r²SCAN relaxation of the perfect cell in VASP, with core levels and Bader charges (190 atoms): 284 s on 16 vCPUs (AMD EPYC).", "r²SCAN single point in VASP, and its Bader charges in critic2, 4 runs (190 atoms): 188 to 329 s each on 16 vCPUs (AMD EPYC, Intel Xeon).", "r²SCAN single points without a core hole and with each, in VASP, from a semilocal warm-up, 5 runs (190 atoms): 305 to 1,053 s each on 16 vCPUs (AMD EPYC, Intel Xeon).", "HSE06 single point without a core hole, in VASP, from a semilocal warm-up, 4 runs (190 atoms): 737 to 1,522 s each on 16 vCPUs (AMD EPYC, Intel Xeon).", "HSE06 single point with a core hole, in VASP, from a semilocal warm-up, 7 runs (190 atoms): 924 to 1,271 s each on 16 vCPUs (AMD EPYC, Intel Xeon).", "PBEsol single points without a core hole and with each, in VASP, from a semilocal warm-up, 5 runs (190 atoms): 177 to 400 s each on 16 vCPUs (AMD EPYC).", "PBEsol single point without a core hole, in VASP, from a semilocal warm-up (190 atoms): 63 s on 16 vCPUs (Intel Xeon)."]}